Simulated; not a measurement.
{"material": "amorphous SiO₂/largely crystalline HfO₂ with an oxide layer of 75% Li and 25% Dy", "family": "dipole layers between amorphous silica and largely crystalline hafnia", "design": {"dopant": "Li", "codopant": "Dy", "share": 25}, "added_cations_1e14_per_cm2": {"Dy": 1.81, "Li": 5.44}, "method": "Learned potentials made this structure. NEP89 quenched the two films, and PET-MAD relaxed them, and then, with every mass set to 25 u, melted the middle of the stack at 5000 K, held it at 3200 K for 4.5 ps, cooled it to 1400 K in 9 ps and then to 100 K, and relaxed it. r²SCAN in our DFT code at 500 eV (PAW, Γ point, dipole correction) then relaxed it for up to 12 steps, towards 0.12 eV/Å. Atoms tagged 0 stayed where the potentials put them, and those tagged 2 moved as one body. The undoped stacks' and crystalline oxides' values were calculated beforehand in our DFT code, with the same PAW files. A threshold shift is the vacuum step of a blank, which is the same stack with a layer of HfO₂, less this stack's. The learned potential is poor for open 4f shells, so it melted Y in place of Dy, and only the DFT relaxation tells the two apart. There Dy is trivalent, with its 4f electrons held in the core, so their levels are left out of the gap.", "check_against_measurements": "This method missed its check: for six elements, differences between mean shifts were 0.32 V off, where 0.25 was allowed and predicting no change gives 0.44. That supports a large change's direction, and not its size. The other quantities are unchecked. Measured with Dy alone, in other stacks: about −0.25 V from a 1 nm cap, of which an unknown share reached the interface (Van Elshocht et al., Journal of Vacuum Science and Technology B 27, 209, 2009). No measured shift was compared for Li.", "limits": "There is no silicon channel, gate metal or fixed charge, and the layer was put at the interface by hand. The potentials have no explicit long-range electrostatics. PET-MAD's energies favour large dipoles more than r²SCAN's do, so it probably exaggerates differences between layers. The slab's free faces can set its gap. The melt's height is fixed by an assumed volume for each oxide, which the added thickness mostly repeats.", "note": "This is one small glass. Its step scatters from glass to glass by 0.6 to 1.2 V, depending on the layer, so only the mean of many is a prediction. A state's shares are as our DFT code divides it among the atoms, and another division would give other shares.", "caution": "Some of these results are doubtful; see the notes after them.", "zero_of_the_shifts": "The blank only adds HfO₂ to HfO₂, which should shift nothing, yet its vacuum step lies 0.26 ± 0.05 V from that of the stack with no layer, for an unknown cause. So the zero of these shifts is unsure by about that much, and those from the blank were mostly more negative than the measured ones.", "threshold_shift_of_all_cells_V": {"mean": -0.707, "standard_error": 0.075, "cells": 128, "mean_from_the_stack_with_no_layer": -0.443}, "r2SCAN": {"vacuum_step_hafnia_less_silica_eV": -1.536, "slab_gap_eV": 4.08, "highest_filled_state_shares": {"O": 0.93, "Si": 0.01, "Hf": 0.03, "Li": 0.01, "Dy": 0.02}, "lowest_empty_state_shares": {"O": 0.4, "Si": 0.0, "Hf": 0.6, "Li": 0.0, "Dy": 0.0}, "threshold_shift_V": -0.091, "largest_force_left_eV_per_angstrom": 0.085, "dopants": {"Dy": {"effective_coordination_number": 4.67, "oxygen_bond_angstrom": 2.189, "share_of_its_oxygens_on_Si": 0.89, "share_of_its_oxygens_on_Hf": 0.22}, "Li": {"effective_coordination_number": 3.1, "oxygen_bond_angstrom": 1.958, "share_of_its_oxygens_on_Si": 0.75, "share_of_its_oxygens_on_Hf": 0.5}}, "Si_O_Si_bridges": 40, "oxygens_on_one_Si": 16, "O_O_bonds": 0}, "structure_from_the_learned_potentials": {"cell_angstrom": [10.5, 10.5, 28.0], "elements": "O O O Si O Si Si Si O O O O O O Si O Si Si O O O O O O Si O Si O O Si Si Si O Si O O O Si Si O O O O O O O O Si O O O Si O Si O O O O O O Si O Si O Si O Si O Si O Si O O O O O O O Hf O O O O O O Hf Hf Hf O Hf O Hf O O Hf O O O O O O O O O O Hf O O Hf O O O O Hf O Hf Hf O O O O Hf O Hf O O Hf O O O Hf Hf O O Hf Hf Hf Hf O Hf Hf O O Hf Li O O Li O Dy Li Dy Li O O Li O Li", "tags": "10100011111111100111100011000101010111110011101110101110000000100111000011211211212212221111122212121121122211221111222221211221111121222221222111111111111111", "positions_angstrom": [[6.613, 7.572, 11.233], [4.009, 0.845, 5.817], [4.634, 2.223, 12.912], [4.506, 9.771, 5.932], [3.148, 3.468, 6.284], [2.521, 4.906, 6.881], [3.349, 5.006, 9.876], [9.392, 2.953, 9.292], [7.365, 10.033, 12.171], [0.361, 2.808, 10.003], [6.821, 1.146, 14.818], [1.574, 5.507, 14.419], [0.287, 3.978, 12.541], [9.712, 4.708, 14.939], [3.456, 1.426, 12.145], [4.399, 2.02, 8.177], [7.486, 9.611, 6.123], [4.675, 2.214, 9.738], [3.129, 0.124, 13.022], [3.998, 1.05, 10.638], [8.556, 8.993, 9.924], [7.993, 0.663, 5.982], [10.472, 0.589, 6.366], [8.596, 8.468, 5.709], [7.204, 9.124, 10.88], [6.675, 5.175, 9.861], [9.773, 7.464, 6.265], [3.448, 8.718, 5.221], [9.188, 4.302, 8.394], [0.492, 7.752, 12.062], [3.411, 1.947, 6.879], [6.99, 3.792, 10.698], [0.634, 7.739, 5.375], [0.172, 9.168, 14.581], [2.069, 1.305, 7.538], [10.229, 6.465, 12.784], [2.14, 2.386, 11.935], [0.146, 5.148, 13.671], [1.172, 3.5, 11.26], [8.493, 3.219, 10.581], [2.666, 6.396, 6.173], [0.243, 10.16, 8.762], [0.237, 7.949, 10.455], [4.017, 3.596, 10.237], [10.322, 9.047, 12.937], [9.349, 5.873, 6.192], [6.03, 9.747, 9.897], [3.112, 5.677, 14.919], [1.902, 4.836, 10.611], [8.902, 1.745, 8.26], [6.225, 2.477, 10.076], [9.834, 4.478, 6.906], [4.316, 6.112, 10.598], [7.033, 2.426, 15.716], [10.245, 0.181, 15.05], [1.863, 9.152, 7.061], [10.144, 7.732, 7.842], [6.03, 9.548, 5.35], [9.42, 3.087, 6.1], [0.948, 4.583, 7.054], [9.185, 1.55, 6.66], [3.348, 5.159, 8.238], [5.859, 6.541, 10.194], [7.209, 9.273, 7.686], [2.166, 7.961, 5.946], [5.945, 2.378, 17.077], [10.014, 8.714, 9.218], [1.772, 8.953, 14.741], [1.078, 0.036, 7.422], [4.611, 9.432, 7.529], [5.838, 8.989, 8.484], [5.655, 7.423, 8.872], [3.374, 2.383, 17.22], [5.838, 4.204, 19.052], [1.656, 4.308, 22.727], [0.553, 0.856, 19.002], [0.504, 6.071, 17.15], [4.095, 0.799, 22.777], [9.847, 0.673, 17.178], [5.846, 9.748, 17.22], [1.691, 2.561, 20.77], [3.056, 0.769, 19.135], [1.655, 0.808, 22.723], [6.908, 7.802, 22.728], [8.403, 0.863, 18.732], [5.533, 4.302, 21.254], [0.284, 4.305, 21.252], [8.201, 6.051, 22.352], [0.566, 4.282, 19.043], [7.304, 2.539, 18.732], [6.671, 3.905, 15.172], [4.607, 4.146, 17.3], [8.419, 2.465, 16.626], [4.098, 4.301, 22.778], [5.532, 0.8, 21.255], [9.346, 0.804, 22.779], [3.308, 9.73, 17.11], [1.693, 9.553, 20.77], [5.524, 6.014, 17.171], [9.348, 4.303, 22.777], [8.509, 9.526, 17.05], [4.055, 6.133, 13.701], [9.664, 2.556, 20.962], [8.4, 6.091, 16.964], [3.779, 4.284, 15.425], [8.199, 9.551, 22.353], [9.669, 9.556, 20.964], [4.416, 2.551, 20.964], [7.218, 9.539, 18.666], [3.079, 4.515, 18.498], [6.943, 6.054, 20.768], [9.667, 6.053, 20.958], [3.052, 7.723, 18.626], [4.459, 0.758, 17.722], [5.806, 7.836, 18.993], [9.815, 4.367, 17.127], [8.198, 2.553, 22.354], [4.418, 9.55, 20.962], [6.944, 9.547, 20.771], [6.907, 4.305, 22.724], [1.657, 7.802, 22.721], [4.564, 7.981, 17.023], [1.694, 6.05, 20.765], [9.671, 7.81, 17.396], [0.512, 7.775, 19.131], [4.418, 6.051, 20.961], [0.282, 0.806, 21.254], [5.011, 8.45, 15.165], [0.443, 2.573, 17.076], [8.384, 4.234, 18.625], [1.952, 9.51, 18.679], [1.825, 2.541, 18.616], [9.349, 7.801, 22.774], [5.86, 0.86, 19.197], [0.285, 7.802, 21.249], [5.536, 7.8, 21.254], [2.949, 6.05, 22.35], [2.948, 2.552, 22.353], [4.098, 7.8, 22.778], [1.841, 6.12, 18.677], [2.949, 9.549, 22.352], [6.941, 2.551, 20.771], [6.905, 0.802, 22.724], [7.061, 6.082, 18.573], [2.014, 0.376, 14.558], [2.052, 7.662, 12.252], [9.968, 7.928, 15.352], [8.986, 10.435, 12.897], [6.757, 4.168, 12.215], [5.18, 4.173, 13.538], [7.954, 5.44, 15.158], [3.543, 8.486, 13.492], [6.3, 1.009, 12.962], [0.531, 9.492, 17.285], [3.035, 6.697, 16.185], [6.453, 9.795, 15.383], [8.286, 7.758, 18.9], [1.25, 7.151, 15.598]]}, "structure_after_r2SCAN": {"cell_angstrom": [10.5, 10.5, 28.0], "elements": "O O O Si O Si Si Si O O O O O O Si O Si Si O O O O O O Si O Si O O Si Si Si O Si O O O Si Si O O O O O O O O Si O O O Si O Si O O O O O O Si O Si O Si O Si O Si O Si O O O O O O O Hf O O O O O O Hf Hf Hf O Hf O Hf O O Hf O O O O O O O O O O Hf O O Hf O O O O Hf O Hf Hf O O O O Hf O Hf O O Hf O O O Hf Hf O O Hf Hf Hf Hf O Hf Hf O O Hf Li O O Li O Dy Li Dy Li O O Li O Li", "tags": "10100011111111100111100011000101010111110011101110101110000000100111000011211211212212221111122212121121122211221111222221211221111121222221222111111111111111", "positions_angstrom": [[6.665, 7.508, 11.202], [4.009, 0.845, 5.817], [4.638, 2.098, 12.818], [4.506, 9.771, 5.932], [3.148, 3.468, 6.284], [2.521, 4.906, 6.881], [3.377, 4.988, 9.868], [9.406, 2.945, 9.269], [7.35, 9.948, 12.186], [0.398, 2.767, 9.902], [6.803, 1.028, 14.597], [1.437, 5.41, 14.244], [0.218, 3.858, 12.404], [9.563, 4.598, 14.723], [3.431, 1.346, 12.056], [4.399, 2.02, 8.177], [7.486, 9.611, 6.123], [4.701, 2.2, 9.727], [3.047, 0.042, 12.892], [3.983, 1.009, 10.551], [8.57, 8.998, 9.918], [7.993, 0.663, 5.982], [10.472, 0.589, 6.366], [8.596, 8.468, 5.709], [7.225, 9.071, 10.874], [6.693, 5.139, 9.759], [9.773, 7.464, 6.265], [3.448, 8.718, 5.221], [9.188, 4.302, 8.394], [0.42, 7.622, 11.92], [3.411, 1.947, 6.879], [7.025, 3.788, 10.643], [0.634, 7.739, 5.375], [0.107, 9.051, 14.37], [2.069, 1.305, 7.538], [10.099, 6.344, 12.585], [2.152, 2.352, 11.87], [0.02, 5.049, 13.487], [1.18, 3.442, 11.173], [8.524, 3.201, 10.568], [2.666, 6.396, 6.173], [0.243, 10.16, 8.762], [0.237, 7.844, 10.326], [4.079, 3.596, 10.263], [10.266, 8.94, 12.741], [9.349, 5.873, 6.192], [6.038, 9.716, 9.912], [2.978, 5.563, 14.719], [1.926, 4.79, 10.582], [8.902, 1.745, 8.26], [6.254, 2.445, 10.07], [9.834, 4.478, 6.906], [4.359, 6.083, 10.59], [6.918, 2.335, 15.466], [10.147, 0.072, 14.788], [1.863, 9.152, 7.061], [10.144, 7.732, 7.842], [6.03, 9.548, 5.35], [9.42, 3.087, 6.1], [0.948, 4.583, 7.054], [9.185, 1.55, 6.66], [3.348, 5.159, 8.238], [5.9, 6.503, 10.155], [7.209, 9.273, 7.686], [2.166, 7.961, 5.946], [5.823, 2.253, 16.802], [10.007, 8.715, 9.188], [1.704, 8.834, 14.548], [1.078, 0.036, 7.422], [4.611, 9.432, 7.529], [5.838, 8.989, 8.484], [5.655, 7.423, 8.872], [3.253, 2.262, 16.933], [5.711, 4.077, 18.772], [1.54, 4.198, 22.434], [0.432, 0.752, 18.719], [0.372, 5.962, 16.886], [3.979, 0.689, 22.483], [9.729, 0.573, 16.914], [5.734, 9.639, 16.937], [1.576, 2.452, 20.477], [2.938, 0.661, 18.85], [1.539, 0.698, 22.43], [6.792, 7.693, 22.434], [8.285, 0.758, 18.457], [5.417, 4.192, 20.96], [0.169, 4.195, 20.958], [8.085, 5.941, 22.058], [0.446, 4.172, 18.758], [7.183, 2.432, 18.451], [6.509, 3.807, 14.941], [4.493, 4.018, 17.021], [8.299, 2.402, 16.384], [3.982, 4.191, 22.484], [5.417, 0.69, 20.961], [9.23, 0.694, 22.486], [3.192, 9.608, 16.834], [1.578, 9.443, 20.476], [5.406, 5.888, 16.908], [9.233, 4.193, 22.484], [8.396, 9.422, 16.773], [3.921, 6.057, 13.525], [9.548, 2.446, 20.668], [8.266, 5.992, 16.692], [3.649, 4.158, 15.17], [8.083, 9.441, 22.059], [9.553, 9.446, 20.67], [4.3, 2.441, 20.67], [7.102, 9.444, 18.375], [2.956, 4.386, 18.219], [6.827, 5.944, 20.475], [9.551, 5.944, 20.665], [2.937, 7.627, 18.395], [4.335, 0.639, 17.436], [5.677, 7.734, 18.706], [9.686, 4.257, 16.87], [8.082, 2.443, 22.061], [4.302, 9.44, 20.668], [6.828, 9.438, 20.477], [6.792, 4.195, 22.431], [1.541, 7.692, 22.428], [4.462, 7.857, 16.795], [1.578, 5.94, 20.472], [9.545, 7.696, 17.138], [0.394, 7.665, 18.841], [4.302, 5.941, 20.668], [0.166, 0.697, 20.96], [4.917, 8.282, 14.938], [0.333, 2.464, 16.795], [8.255, 4.14, 18.372], [1.84, 9.404, 18.393], [1.715, 2.442, 18.323], [9.233, 7.691, 22.48], [5.739, 0.752, 18.909], [0.169, 7.692, 20.956], [5.42, 7.69, 20.961], [2.833, 5.94, 22.056], [2.832, 2.443, 22.059], [3.982, 7.69, 22.484], [1.744, 6.014, 18.372], [2.833, 9.44, 22.058], [6.825, 2.442, 20.478], [6.789, 0.692, 22.431], [6.946, 5.967, 18.286], [1.949, 0.25, 14.422], [1.969, 7.469, 12.142], [9.876, 7.816, 15.11], [8.94, 10.422, 12.978], [6.768, 4.222, 12.14], [5.055, 4.122, 13.284], [7.802, 5.335, 14.877], [3.473, 8.389, 13.27], [6.277, 0.927, 12.791], [0.412, 9.393, 17.012], [2.898, 6.537, 16.028], [6.395, 9.634, 15.103], [8.153, 7.656, 18.631], [1.13, 7.028, 15.376]]}, "notes_on_the_results": {"known_limit": "Where our DFT code holds a lanthanide's 4f shell in the core, it uses pslibrary's PAW files with an added f projector. That projector was set by agreement with VASP, so a repeat in VASP isn't wholly independent. "}, "run_times": ["melt and quench of 2 cells with the learned potential PET-MAD, 64 runs (158 atoms): 2,567 to 4,824 s each on 4 vCPUs (AMD EPYC, Intel Xeon).", "r²SCAN relaxation in our DFT code, 128 runs (158 atoms): 110 to 700 s each on 16 vCPUs (AMD EPYC, Intel Xeon).", "HSE06 single point in our DFT code, 4 runs (158 atoms): 462 to 659 s each on 16 vCPUs (AMD EPYC)."]}